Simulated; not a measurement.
{"title": "Selective deposition: a molecule's loss from a full layer of Si(nBu)(OH)₃ [butyltrihydroxysilane] on bare W(110), by heat", "notation": "A star marks what is bound to the surface. Where an atom or a bond is called the face's, it may be the layer's.", "scope": "Only a few sorts of loss were searched, and “the by-product” is whatever leaves the layer. The molecule's going back as it came isn't among them. What a scission leaves on the metal wasn't followed further. No other isomer of what leaves was searched.", "series": [{"series": "Selective deposition: a molecule's loss from a layer of Si(nBu)(OH)₃ [butyltrihydroxysilane] on each surface, by heat", "what_changes": "the surface"}, {"series": "Selective deposition: a molecule's loss from a layer of each inhibitor on bare W(110), by heat", "what_changes": "the inhibitor"}], "method": {"slab": "The slab was cut from the bulk crystal, with 4 atomic layers. The lowest 2 are held at the bulk's places. Its pattern was then repeated in a wider cell. It carries a layer of SiC₄H₁₁O₃ from Si(nBu)(OH)₃, held by O–W bonds (Si(nBu)(OH)₃ → SiC₄H₁₁O₃* + ½ H₂), with 8 in the cell, or 5.4 per nm². Learned potentials proposed that packing, and it's full by our own criterion. For each sort of loss up to three molecules were tried, from the half that the potential finds better held (or the nearest pairs, for a disulfide), and the easiest is given. A weaker one may go sooner, and the last ones later. For this record DFT relaxed all but the 42 held atoms of the slab's 236 (W₈₄Si₈C₃₂H₈₈O₂₄), in a periodic cell of 12.94 by 12.94 Å at 118° (1.48 nm²) that is 32.5 Å high.", "dft": "Plane-wave PAW DFT, with a cutoff of 540 eV (around which the plane waves fade out), a 2×2 mesh of k-points shifted from Γ by 0.5 and 0.5 of a step, Gaussian smearing of 0.2 eV and a dipole correction. Structures were converged on r²SCAN+rVV10's own forces, to 0.03 eV/Å unless a doubt says otherwise, by our optimiser, in which a learned potential only chooses the next point. Each energy is then a single point with a search for lower electronic states, magnetic ones included. The values in optB88-vdW, rev-vdW-DF2 and RPBE are such single points on r²SCAN+rVV10's structures, and not those methods' own minima or saddles. RPBE has no dispersion term, so can put a state that dispersion binds, as it does a large adsorbed molecule, far too high.", "search_for_reactions": "The sorts of reaction were chosen by rule, from the molecule's groups and the face's sites. Each was searched with the potential PET-MAD (PET-MAD-S 1.6, learned from r²SCAN without spin), with D3(BJ) added, from many conformers at a few sites of each kind, by climbing from half-made bonds and by driving them. DFT followed the likeliest paths of the likeliest sorts, going by their tops and by how firmly their products are held. A product is its own path's, and a lower one may lie at another site. A saddle has a negative curvature in DFT, and was followed down on both sides. No barrier was searched for between the layer and a path's own start. A lower path, or another reaction altogether, may exist.", "warnings": "The optimiser's points go through the program's interface for dynamics, which can warn of a trajectory's energy whenever the search jumps to an unrelated structure. A real change of electronic state at a given structure shows against its single point, and is then listed as a doubt.", "states": "All of these are r²SCAN+rVV10's, unless a key names another method. An atom's number is its place in the cell, and a bonded neighbour is any atom within about 1.3 times the sum of the covalent radii, which at a saddle can be a mere contact. Energies count from the surface before the step, with any arriving gas far away. An imaginary wavenumber is from DFT's curvature along a direction that the optimiser's model gave, so its size is a lower limit. The dipole is the whole cell's, and is positive where its positive end is on top. Lists of vibrations hold the other atoms still, and so can give a smaller imaginary one. Positions are those of the molecule and the atoms that hold it, with the vacuum along +z."}, "known_errors": ["This method's transition states missed our check against measurements: r²SCAN+rVV10 put 18 of 19, mostly of small molecules on silicon and metals, lower against the gas than experiments do, and was off by 0.38 eV on average (76% of their mean size, or 3.7 decades in a rate at 250 °C), and rev-vdW-DF2 by 0.30 eV (59%). A second check judged r²SCAN+rVV10's mean errors by pass marks that we fixed beforehand. Its measurements are mostly of small molecules, and its desorptions mostly of weakly bound ones, near 200 K. The 55 free-energy barriers to desorption from metals were 22% off, mostly too high, which passes, but is no better than guessing one value for all (rev-vdW-DF2 was 30% off, mostly too low, and misses). Without Au and Ag r²SCAN+rVV10's error is 32%, which would miss. The 31 on bare oxides and graphite were 18% off, which passes (rev-vdW-DF2 was 29% off, and misses). The 20 prefactors of desorption were 1.5 decades off, mostly too high, which only just passes, but is no better than guessing one value for all. The 16 free-energy barriers to a first reaction on metals were 26% off, mostly too low, which misses (rev-vdW-DF2 was 26% off, mostly too low, and misses). The 14 free-energy barriers to a layer's decomposition on metals were 51% off, mostly too high, which misses, and is no better than guessing one value for all (rev-vdW-DF2 was 50% off, and misses). The worst was four times too high, in a perfect layer that left its fragments no free site, and 3 more layers gave no value. The 10 chances that a precursor reacts at a collision were 4.2 decades off, too high in 8, which misses, and is no better than guessing one value for all (rev-vdW-DF2 was 4.0 decades off, too high in 8, and misses). About half of those references are our estimates from the dose that saturates a face, whereas the calculation is for its best site. The 12 chances that H₂ or CH₄ reacts at a collision with a metal were 1.6 decades off, too high in 12, which passes (rev-vdW-DF2 was 1.0 decades off, too high in 10, and passes). The 43 full layers' densities were 27% off, which misses. On metals the outcome was right for 42 of 43 molecules that react on heating, and 18 of 27 that leave whole, which misses. Another 5 of its slowest cases hadn't ended. No rate was checked for a precursor of Mo, Ru or Hf, on a native oxide, or for any precursor on a layer.", "Outside the rates, energies are electronic ones, extrapolated to no smearing, with no zero-point, thermal or entropy terms and no spin–orbit coupling. They hold for this slab and coverage, and the slab's size wasn't varied for this case.", "The layer is one small, perfect patch, and its neighbours' rearranging adds noise to every energy. A molecule beside a gap, a step or an earlier loss may go much sooner. One that has made further bonds to the face or to its neighbours, which this layer leaves out, may go much later.", "These are calculated steps on ideal slabs, and no forecast of whether or where a film grows, even where the methods agree. A rule that we built on such steps called 22 of 50 published cases of selective deposition rightly (44%), where always saying “no selectivity” gets 25."], "doubts": ["Some of these results are doubtful; see the notes after them."], "reactions": [{"sort": "Si–C scission, with which other bonds in the layer change too", "equation": "2 SiC₄H₁₁O₃* → SiC₄H₁₀O₃* + C₄H₁₀ + SiH₂O₃*", "reacting_bonds": {"where_the_path's_search_began": "with the C brought to a W atom bonded to one O and ten W, for the third molecule that was tried", "bonds_to_break": ["Si180–C184"], "pairs_that_the_search_drew_together": ["C184–W69"]}, "outcome": "One saddle was found on the path.", "doubts": ["Some of these results are doubtful; see the notes after them."], "values": [{"quantity": "energy of the highest saddle, from the surface before it", "eV": {"r²SCAN+rVV10": 2.34, "optB88-vdW": 2.38, "rev-vdW-DF2": 2.23, "RPBE": 2.06}, "agreement": "The slab's 3 methods with dispersion agree on the sign, and span 0.15 eV, or 6% of r²SCAN+rVV10's value. RPBE, without dispersion, has the same sign as r²SCAN+rVV10."}, {"quantity": "reaction energy with all the products on the surface, from the surface before it", "eV": {"r²SCAN+rVV10": -0.2, "optB88-vdW": -0.28, "rev-vdW-DF2": -0.32, "RPBE": -0.92}, "agreement": "The slab's 3 methods with dispersion agree on the sign, and span 0.12 eV, or 60% of r²SCAN+rVV10's value. RPBE, without dispersion, has the same sign as r²SCAN+rVV10."}], "states": [{"state": "the path's start", "is": "a minimum", "energy_eV": 0.23, "lengths_Å": {"Si180–C184": 1.86, "C184–W69": 4.89}, "other_bonds_since_the_reactants": "H103–O194 formed, and O102–H103 parted"}, {"state": "the saddle", "is": "a saddle", "energy_eV": 2.34, "lengths_Å": {"Si180–C184": 2.22, "C184–W69": 4.63}, "imaginary_wavenumber_per_cm": 1246, "bonded_neighbours_Å": {"W69": "O195 2.20, 10 W at 2.67 to 3.17", "Si180": "O197 1.67, O194 1.67, O195 1.69, H198 1.77, C184 2.22, W68 2.68", "C184": "H193 1.09, H192 1.10, C183 1.53, Si180 2.22"}, "bader_charges_e": {"W69": 0.3, "Si180": 2.6, "C184": -0.51}, "work_function_eV": 2.82, "dipole_e_Å": 1.82, "other_bonds_since_the_reactants": "H103–O194 and Si180–H198 formed, and O102–H103 parted"}, {"state": "the path's end", "is": "a minimum", "energy_eV": -0.2, "lengths_Å": {"Si180–C184": 3.61, "C184–W69": 5.86}, "bonded_neighbours_Å": {"W69": "10 W at 2.65 to 3.17, Si180 2.71", "Si180": "O197 1.61, O195 1.66, O194 1.67, W68 2.48, W73 2.65, W69 2.71", "C184": "H198 1.09, H193 1.09, H192 1.09, C183 1.52"}, "bader_charges_e": {"W69": 0.14, "Si180": 2.31, "C184": 0.03}, "work_function_eV": 2.93, "dipole_e_Å": 1.73, "other_bonds_since_the_reactants": "W68–Si180, W69–Si180, W73–Si180, H103–O194 and C184–H198 formed, and O102–H103 and O197–H198 parted"}], "vibrations_at_its_top": {"method": "r²SCAN+rVV10, harmonic, with imaginary wavenumbers written as negative", "moving_atoms": "CH4O3Si", "zero_point_energy_less_the_reactants_eV": -0.16, "wavenumbers_per_cm": [3062, 3014, 2711, 1958, 1427, 1244, 1205, 1148, 1007, 971, 845, 794, 776, 732, 652, 539, 426, 397, 367, 353, 323, 274, 249, 237, 217, 192, -1241]}, "positions_Å": {"the saddle": "W68 5.02 2.11 12.63; W69 4.82 4.89 12.63; Si180 5.77 3.38 14.86; C183 5.29 2.60 18.28; C184 5.19 3.45 17.00; H192 4.20 3.91 16.99; H193 5.89 4.28 17.13; O194 7.44 3.26 15.01; O195 4.79 4.76 14.82; O197 5.08 1.86 14.95; H198 4.92 2.31 15.99", "the path's end": "W68 5.00 2.06 12.64; W69 4.82 4.89 12.62; W73 7.57 3.31 12.64; Si180 5.79 3.34 14.61; C183 4.94 2.73 19.63; C184 5.17 2.99 18.15; H192 4.26 2.82 17.57; H193 5.48 4.03 17.98; O194 7.40 3.25 15.04; O195 4.91 4.59 15.24; O197 5.11 1.89 14.85; H198 5.94 2.34 17.73"}, "notes_on_the_results": {"doubts": ["By the path's start, O102–H103 parted too. The energies include that.", "By the path's end, C184–H198 formed, and O197–H198 parted too. The energies include that."]}}], "rates": {"about": "Rates are by transition-state theory, from each named method's energies on r²SCAN+rVV10's structures, with a value for each temperature. The spread is the range of the methods' logarithms. rev-vdW-DF2 and optB88-vdW are close kin, so their agreement shows little. Gases are ideal, with their translation, rigid rotation, symmetry number and spin. Calculated vibrations are r²SCAN+rVV10's harmonic ones, of the whole molecule and of the surface's light atoms that it engages. A small imaginary one counts as real, and any under 50 cm⁻¹ is raised to that. Estimated vibrations come from a rule of ours, which turns a gas's rigid motions into soft vibrations and is fitted to calculated ones, so their prefactors are only typical ones. On 919 calculated states, most of them outside that fit, it misses the free energy's thermal part by 12% on average (about 13-fold in a rate at 280 °C), and by far more with bulky ligands, so it's shifted to match a like calculated state where there is one. “At once” marks a constant over kT/h, about 10¹³ s⁻¹, where this theory fails and no spread is given. A reaction's rate is how fast an unreacted site is converted for good, if that were its only reaction. A product can fall back until its by-product leaves, or until a further step uses it up, which is assumed to take a second. Only the time that a site spends unreacted is counted, so a rate can exceed that step's. Tunnelling, other conformers and a weakly bound molecule's free gliding are left out, so the spread isn't the whole error. These are single steps on an ideal face, and not rates of growth.", "celsius": [150, 250, 350, 450], "reactions": [{"equation": "2 SiC₄H₁₁O₃* → SiC₄H₁₀O₃* + C₄H₁₀ + SiH₂O₃*", "vibrations": "calculated and estimated", "over_its_transition_state": {"log10_prefactor_per_second_at_250_C": 13.9, "arrhenius_activation_energy_eV_at_250_C": {"r²SCAN+rVV10": 2.24, "rev-vdW-DF2": 2.13, "optB88-vdW": 2.27}, "log10_rate_constant_per_second": {"r²SCAN+rVV10": [-12.7, -7.6, -4.1, -1.6], "rev-vdW-DF2": [-11.4, -6.6, -3.3, -0.9], "optB88-vdW": [-13.1, -8.0, -4.4, -1.9], "spread": [1.7, 1.4, 1.1, 1.0]}}, "log10_reverse_rate_constant_per_second": {"r²SCAN+rVV10": [-16.7, -10.9, -7.0, -4.2], "rev-vdW-DF2": [-16.8, -11.0, -7.1, -4.2], "optB88-vdW": [-18.0, -12.0, -7.9, -4.9], "spread": [1.3, 1.1, 0.9, 0.7]}, "log10_rate_per_site_per_second": {"r²SCAN+rVV10": [-12.7, -7.6, -4.1, -1.6], "rev-vdW-DF2": [-11.4, -6.6, -3.3, -0.9], "optB88-vdW": [-13.1, -8.0, -4.4, -1.9], "spread": [1.7, 1.4, 1.1, 1.0]}}]}, "notes_on_the_results": {"doubts": ["In 2 SiC₄H₁₁O₃* → SiC₄H₁₀O₃* + C₄H₁₀ + SiH₂O₃* nothing was followed to the gas. Its products lie where the path ended, which may be far above their lowest places. So the molecule may decompose nearly as fast as it crosses that top."]}, "run_times": ["r²SCAN+rVV10 relaxation, with the learned potential PET-MAD choosing the steps (236 atoms): 237 s on 16 vCPUs (AMD EPYC).", "r²SCAN+rVV10 single point, with a search for lower electronic states, 4 runs (236 atoms): 1,289 to 1,805 s each on 16 vCPUs (AMD EPYC).", "search for the step's paths with the learned potential PET-MAD and D3(BJ) (236 atoms): 10,374 s on 32 vCPUs (AMD EPYC).", "r²SCAN+rVV10 search for saddles and their ends in the DFT code, with the learned potential PET-MAD choosing the steps (236 atoms): 1,831 s on 16 vCPUs (AMD EPYC).", "rev-vdW-DF2 single point, with a search for lower electronic states (236 atoms): 1,188 s on 16 vCPUs (AMD EPYC).", "optB88-vdW single point, with a search for lower electronic states (236 atoms): 838 s on 16 vCPUs (AMD EPYC).", "RPBE single point, with a search for lower electronic states (236 atoms): 597 s on 16 vCPUs (AMD EPYC).", "rev-vdW-DF2 single points on 2 structures in the DFT code, with a search for lower electronic states (236 atoms): 4,943 s on 16 vCPUs (Intel Xeon).", "optB88-vdW single points on 2 structures in the DFT code, with a search for lower electronic states (236 atoms): 1,509 s on 16 vCPUs (AMD EPYC).", "RPBE single points on 2 structures in the DFT code, with a search for lower electronic states (236 atoms): 2,434 s on 16 vCPUs (AMD EPYC).", "r²SCAN+rVV10 force constants by finite differences in the DFT code, 4 runs (236 atoms): 2,975 to 5,968 s each on 16 vCPUs (AMD EPYC)."]}